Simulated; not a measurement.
{"formula": "CaRh4Si2", "space_group": "P4_2/mnm", "property": "orbital make-up of the electronic states", "method": {"name": "r²SCAN, with Löwdin's projections of the states", "program": "our DFT code", "known_error": "In our tests on 61 crystals, our DFT code and VASP agreed within 0.05 eV on a centre and 1 point on a share nine times in ten, but another choice of orbitals often changes a share by 10 to 60% of itself, and typically moves a centre by 0.1 eV, or by 0.3 for an early metal's d and 0.7 for a metal's p."}, "notes": ["Our DFT code projects the states on free atoms' orbitals, made orthogonal by Löwdin's method, and our own script averages over energy, so counts and shares are approximate.", "A shell's centre is the mean energy of the middle 80% of its filled states, over all its element's atoms, and its marks are the means around their 10% and 90% points. Its count includes its share of the bonds, so a formally empty shell has one too.", "Energies are from the Fermi level, and states are counted down to −12 eV, or −17 for Si 3p. A shell may have gaps between its marks, so its centre is a mean and needn't be a level. Weight in a distant band can pull a mark far out, and the centre too.", "Densities of states are of both spins, and are converged to about 5%, except beside narrow peaks and in dips. Those at the Fermi level are averaged over about 0.1 eV, so beside a steep edge they take in its tail.", "The rest of the states lies in shells that aren't named, such as most elements' outer s, or in no orbital, as between the atoms. Most metals' empty p shells aren't projected on, so their neighbours' counts and shares take in part of that weight.", "The empty d shell of Ca is projected on for the shares, and not for the counts.", "The d shell of Ca is wide enough to take in part of the neighbours' states, so its weight at the Fermi level can be too high."], "structure": {"cell": {"a": 7.594, "c": 3.749}, "sites": [["Ca", "2a", 0, 0, 0], ["Rh", "8i", 0.1659, 0.5738, 0], ["Si", "4f", 0.2706, 0.2706, 0]], "relaxed_in": "r²SCAN", "starting_structure": "a calculated one from the Alexandria database"}, "values": {"filled_shells": {"Rh 4d": {"electrons_per_atom": 8.4, "centre_eV": -2.72, "lower_mark_eV": -5.0, "upper_mark_eV": -0.6}, "Si 3p": {"electrons_per_atom": 2.8, "centre_eV": -3.73, "lower_mark_eV": -5.5, "upper_mark_eV": -1.1}}, "states_at_the_fermi_level_per_eV_per_atom": 0.79, "mean_states_per_eV_per_atom_in_ranges_from_the_fermi_level": {"−1.5 to 0 eV": 0.95, "−0.3 to 0 eV": 0.87, "0 to 0.3 eV": 0.5, "0 to 1.5 eV": 0.44}, "shares_at_the_fermi_level_percent": {"Rh 4d": 74, "Si 3p": 10, "Ca 3d": 3, "the rest": 13}, "states_at_the_fermi_level_per_eV_per_atom_of_its_element": {"Ca 3d": 0.19, "Rh 4d": 1.03, "Si 3p": 0.28}}, "ground_state": {"method": "r²SCAN", "program": "our DFT code", "energy_above_hull_meV_per_atom": 92, "magnetic_order": "none"}, "notes_on_the_results": {"notes": ["Within 1.5 eV of the Fermi level the density of states, per eV and atom and averaged over about 0.1 eV, is highest (1.10) at −0.70 eV. Within 1.5 eV of the Fermi level it is lowest (0.35) at +1.15 eV."]}, "run_times": {"this_property": ["Our DFT code, r²SCAN single point with density of states, 2 runs (14 atoms, 250 k-points, 1,458-point k-mesh for the density of states): 38 to 43 s each on 16 vCPUs (Intel Xeon).", "Of these, the runs added for the analysis of the shells (methods run: r²SCAN) used 11 vCPU-minutes.", "Of these, the runs added for the analysis of the Fermi level (methods run: r²SCAN) used 10 vCPU-minutes.", "A calculation may also rest on runs that weren't added for it."]}}